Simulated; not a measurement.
{"formula": "ZrTiMo", "space_group": "Imma", "property": "relaxed structure and formation energy", "method": {"name": "r²SCAN", "program": "dft", "known_error": "On alloys and other crystals with few anions or none in our tests, it missed measured formation enthalpies by 0.05 eV per atom and volumes by 1.5% on average. Its competing phases and elements may have used one too. Put on one zero, their energies agreed within 0.13 meV per atom in nine of ten, but about one magnetic run in fifty ended in another state."}, "notes": ["A learned potential took the relaxation's first steps, and DFT finished it. No distortion of lower symmetry was looked for, except any that an order of spins or orbitals brings, so the crystal may be unstable against one.", "The hull is built from a list of measured and predicted phases of these elements, in the same method. Most of those were relaxed by a learned potential and then loosely by DFT, which in a few left the potential's cell as it was.", "In our tests the cohesive energies of 22 transition metals missed by 0.4 eV per atom on average, and a compound carries its elements' errors in proportion.", "The states at the Fermi level are averaged over about 0.1 eV.", "The formation energy is relative to ω-Zr (lower in r²SCAN than its usual form), ω-Ti (lower in r²SCAN than its usual form) and bcc Mo.", "Our list of phases has no other structure of this formula, so none was compared."], "values": {"formation_energy_eV_per_atom": -0.065, "energy_above_hull_meV_per_atom": 22, "cohesive_energy_eV_per_atom": 5.4, "band_gap_eV": 0.0, "states_at_fermi_level_per_eV_per_atom": 1.14, "unenhanced_sommerfeld_coefficient_mJ_per_K2_per_mol_of_atoms": 2.68, "density_g_per_cm3": 7.04, "volume_Å3_per_atom": 18.47, "magnetic_order": "none", "dimensions_of_bonding": 3, "is_polar": false, "nearest_neighbours_Å": {"Mo–Mo": 2.58, "Ti–Mo": 2.69, "Zr–Mo": 3.08}, "neighbours": {"Zr": "6 Mo (2 at 3.08 and 4 at 3.28 Å), 6 Ti (4 at 3.09 and 2 at 3.17 Å) and 4 Zr (2 at 3.21 and 2 at 3.41 Å)", "Ti": "4 Mo at 2.69 Å, 2 Ti at 2.86 Å and 6 Zr (4 at 3.09 and 2 at 3.17 Å) [icosahedron]", "Mo": "2 Mo at 2.58 Å, 4 Ti at 2.69 Å and 6 Zr (2 at 3.08 and 4 at 3.28 Å) [icosahedron]"}, "lowest_mixture_of_other_formulas": [{"formula": "Zr2TiMo3", "space_group": "R-3m", "share_of_atoms": 0.667, "formation_energy_eV_per_atom": -0.132, "structure_is_from": "our own calculations"}, {"formula": "Ti", "share_of_atoms": 0.222}, {"formula": "Zr", "share_of_atoms": 0.111}], "energy_above_that_mixture_meV_per_atom": 22}, "structure": {"cell": {"a": 5.158, "b": 5.723, "c": 7.51}, "sites": [["Zr", "4e", 0, 0.25, 0.6231], ["Ti", "4a", 0, 0, 0], ["Mo", "4c", 0.25, 0.25, 0.25]], "relaxed_in": "r²SCAN", "before_relaxation": {"source": "a calculated one, made by putting other elements into a structure from the Materials Project or the Crystallography Open Database and relaxing it with the learned potential PET-OMat", "space_group": "Imma", "cell": {"a": 5.241, "b": 5.659, "c": 7.523}, "sites": [["Zr", "4e", 0, 0.25, 0.6229], ["Ti", "4a", 0, 0, 0], ["Mo", "4c", 0.25, 0.25, 0.25]]}}, "notes_on_the_results": {"notes": ["The relaxed crystal is itself among the listed phases, one from OQMD.", "No lower state came from starting with parallel or opposed spins."]}, "run_times": {"relaxation_and_ground_state": ["The learned potential PET-MAD, first guess at the structure, which DFT may not use (6 atoms): 13 s on 4 vCPUs (Intel Xeon).", "r²SCAN single point, 16 runs: from 6 s (6 atoms, 384 k-points, light settings) to 87 s (12 atoms, 192 k-points, spin-polarised, light settings) on 4 vCPUs, summing to 7.7 min.", "r²SCAN single point (12 atoms, 144 k-points, spin-polarised, light settings): 9 s on 16 vCPUs (AMD EPYC).", "r²SCAN relaxation (6 atoms, 7×7×7 k-mesh, 5 steps): 39 s on 4 vCPUs (Intel Xeon).", "r²SCAN single point with band energies (6 atoms, 400 k-points, bands at 286 k-points): 21 s on 4 vCPUs (Intel Xeon 6975P-C).", "Together these used 38 vCPU-minutes."]}}